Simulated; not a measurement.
{"subject": "Diffusion of Mo in place of Ti, with one Ti vacancy, along the (113) twin boundary of TiSi2 (C54)", "series": ["Vacancies, alone or with a guest, diffusing along the (113) twin boundary of TiSi2 (C54), in which the moving element changes", "Diffusion of Mo in place of Ti, with one Ti vacancy, along grain boundaries of TiSi2 (C54), in which the boundary changes"], "method": "Plane-wave PAW r²SCAN, at a cutoff of 450 eV, with no spin–orbit coupling, zero-point energy, tunnelling or entropy. The periodic cell has 144 sites and one defect, 8.3 Å from its images. Its size is fixed, as are the atoms at its second boundary, 14.3 Å away. The perfect crystal's cell has 96 sites, and meshes that are about as dense. A learned potential proposed the defect's forms and the hops between them, some of several atoms at once, within about 4.5 Å of the boundary. An optimiser of ours then relaxed on r²SCAN's forces the forms that might be lowest, and the forms and saddles of the lowest routes, aiming at 0.03 eV/Å, on 5 k-points and with a Gaussian smearing of 0.25 eV. Those runs had no spin. It passed by those of the host's hops that the potential, corrected by the case's DFT results, put about 0.3 eV or more under their route's top. Hops in which atoms pass from site to site in a ring round the cell, or that take an antisite about half its width from the rest of the defect, were left out. Each relaxed hop was traced from end to end, in steps that move no atom by more than about 1 Å, so a short one may have no points but its ends and its top. No frequencies were calculated. Each energy is a single point on 28 k-points, with a search for lower electronic states, extrapolated from a smearing of 0.15 eV. There the program solves a few k-points and interpolates to the rest, and the search's trials take a coarser mesh. The other methods are such single points on r²SCAN's deciding structures, on 28 k-points, scaled to their own volume of TiSi2: PBEsol (330 eV, lengths × 0.996) and RPBE (330 eV, lengths × 1.0114). Lengths, charges and moments are r²SCAN's. A route is a chain of hops that carries Mo on without end, at least partly along the named direction, and its migration barrier is its highest point over that defect's lowest form. A guest and its vacancy or extra atom travel together, within about half the cell's width, so routes on which they part are left out. The perfect crystal's search was also given the hops of a route that a separate search of ours had found. Of the host's atoms only Ti was sent from site to site, so forms and routes with antisites weren't sought, though any that turned up count. They could raise or lower the barrier. Each migration barrier counts from the lowest state in its own cell, so where the boundary binds the mover it can have a higher one than the crystal and still carry more.", "known_errors": "In random cases without a gap, a second search, twice as hard and on another potential, changed the easiest direction's value by 0.03 eV on average (2% of the mean value), and by over 0.1 eV in 4 of 32, and the other direction's by 0.02 eV on average (1% of the mean value), and by over 0.1 eV in 3 of 32. In tests, mostly of metals' grain boundaries, a new search in a cell of about twice the area changed the easiest direction's value by 0.15 eV on average (8% of the mean value), and by over 0.1 eV in 7 of 12, and the other direction's by 0.13 eV on average (6% of the mean value), and by over 0.1 eV in 3 of 11. One ordered boundary or interface at 0 K isn't a real one, which is more disordered and has many routes. ", "lab_check": "Too few measurements could be compared to pass or fail our migration barriers in conducting compounds. The mean error of r²SCAN was 1.56 eV for 3 loosely measured activation energies of guests in films of TiN (205% of their size, with all of ours too high). Such measurements disagree widely, and a film may have open gaps between its grains.", "clean_boundary": {"method": "r²SCAN", "crystal": "C54", "disorientation_deg": 68.98, "energy_J_m2": 1.369, "excess_volume_A": 0.21, "roomiest_hole_radius_A": 2.13, "roomiest_hole_radius_in_the_bulk_A": 1.74, "repeat_in_coincidence_cells": 1, "found_by": "A search of 7,218 trials on interatomic potentials, ranked by the learned PET-MAD, varied the grains' slide, the boundary's number of atoms and its repeat, at the crystal's composition. r²SCAN relaxed the lowest candidates, and this is the lowest of those that ended soundly, or the simplest that ties with it. Another form lies within 3% of its energy."}, "doubts": ["At the boundary a lone Ti vacancy's lowest route passes through antisites in r²SCAN. Those weren't sought systematically beside the guest, so the guest's barrier may be too high, and its values don't compare with that vacancy's.", "Some of these results are doubtful; see the notes after them."], "in_the_perfect_crystal": [{"defect": "Mo in place of Ti, with one Ti vacancy", "searched": {"PET-MAD": {"starts": 30, "forms": 32, "paths": 89}, "r²SCAN": {"forms": 7, "paths": 5, "further_tops_looked_at": 6}}, "forms": [{"form": "A", "Mo": {"neighbours_A": {"Si": [2.53, 2.54, 2.54, 2.57, 2.71, 2.72, 2.73, 2.73, 2.75, 2.77], "Ti": [3.16, 3.17, 3.19]}, "next_atom_beyond_those_A": 4.15, "Voronoi_volume_A3": 14.0, "from_the_nearest_Ti_site_A": 0.04, "Bader_charge_e": 0.21}, "emptiest_Ti_site_before_it_was_emptied": {"neighbours_A": {"Si": [2.55, 2.55, 2.55, 2.55, 2.74, 2.74, 2.74, 2.74, 2.78, 2.78], "Ti": [3.19, 3.19, 3.19, 3.19]}, "next_atom_beyond_those_A": 4.18, "Voronoi_volume_A3": 14.0}, "nearest_atom_to_that_site_now_A": 2.39, "Mo_to_that_A": 3.23, "over_the_lowest_form_eV": {"r²SCAN": 0.0}}, {"form": "B", "Mo": {"neighbours_A": {"Si": [2.42, 2.44, 2.44, 2.56, 2.59, 2.71]}, "next_atom_beyond_those_A": 3.19, "Voronoi_volume_A3": 15.9, "from_the_nearest_Ti_site_A": 1.85, "Bader_charge_e": 0.13}, "antisites": ["Si on Ti, 3.2 Å from the empty site"], "atoms_between_sites": ["Mo"], "element_of_the_empty_site": "Ti", "emptiest_Ti_site_before_it_was_emptied": {"neighbours_A": {"Si": [2.55, 2.55, 2.55, 2.55, 2.74, 2.74, 2.74, 2.74, 2.78, 2.78], "Ti": [3.19, 3.19, 3.19, 3.19]}, "next_atom_beyond_those_A": 4.18, "Voronoi_volume_A3": 14.0}, "nearest_atom_to_that_site_now_A": 2.21, "Mo_to_that_A": 2.27, "host_atoms_well_off_their_sites": 1, "over_the_lowest_form_eV": {"r²SCAN": 3.81}}, {"form": "C", "Mo": {"neighbours_A": {"Si": [2.45, 2.47, 2.55, 2.56, 2.56, 2.71, 2.93]}, "next_atom_beyond_those_A": 3.35, "Voronoi_volume_A3": 17.1, "from_the_nearest_Ti_site_A": 1.84, "Bader_charge_e": 0.19}, "antisites": ["Si on Ti, 3.2 Å from the empty site"], "atoms_between_sites": ["Mo"], "element_of_the_empty_site": "Ti", "emptiest_Ti_site_before_it_was_emptied": {"neighbours_A": {"Si": [2.55, 2.55, 2.55, 2.55, 2.74, 2.74, 2.74, 2.74, 2.78, 2.78], "Ti": [3.19, 3.19, 3.19, 3.19]}, "next_atom_beyond_those_A": 4.18, "Voronoi_volume_A3": 14.0}, "nearest_atom_to_that_site_now_A": 0.6, "Mo_to_that_A": 2.06, "host_atoms_well_off_their_sites": 1, "over_the_lowest_form_eV": {"r²SCAN": 4.19}}], "main_hops": [{"hop": 1, "between_forms": ["A", "C"], "atoms_that_move_A": [["Si", 3.17], ["Mo", 1.86]], "Mo_at_the_top": {"neighbours_A": {"Si": [2.46, 2.5, 2.52, 2.58, 2.65]}, "next_atom_beyond_those_A": 2.94, "Voronoi_volume_A3": 17.6, "Bader_charge_e": 0.28}, "top_over_its_two_ends_eV": {"r²SCAN": [4.9, 0.72]}, "top_over_the_lowest_form_eV": {"r²SCAN": 4.9}}, {"hop": 2, "between_forms": ["C", "B"], "atoms_that_move_A": [["Si", 2.66], ["Si", 2.3]], "Si_at_the_top": {"neighbours_A": {"Si": [2.27, 2.31, 2.45, 2.61], "Mo": [2.49]}, "next_atom_beyond_those_A": 2.96, "Voronoi_volume_A3": 16.0, "Bader_charge_e": -0.14}, "top_over_its_two_ends_eV": {"r²SCAN": [0.92, 1.29]}, "top_over_the_lowest_form_eV": {"r²SCAN": 5.11}}], "lowest_route_in_any_direction": {"hops_in_a_repeat": 14, "repeat_A": 4.75, "highest_hop": 2, "migration_barrier_eV": {"r²SCAN": 5.11, "PBEsol": 5.18, "RPBE": 4.7}}}], "at_the_boundary": [{"defect": "Mo in place of Ti, with one Ti vacancy", "searched": {"PET-MAD": {"starts": 126, "forms": 219, "paths": 449}, "r²SCAN": {"forms": 63, "paths": 18, "further_tops_looked_at": 20}}, "forms": [{"form": "A", "Mo": {"height_A": 2.94, "neighbours_A": {"Si": [2.45, 2.53, 2.56, 2.59, 2.67, 2.7, 2.73, 2.73, 2.74, 2.83], "Ti": [3.17, 3.19, 3.22]}, "next_atom_beyond_those_A": 4.1, "Voronoi_volume_A3": 13.9, "from_the_nearest_Ti_site_A": 0.06}, "emptiest_Ti_site_before_it_was_emptied": {"height_A": 1.2, "neighbours_A": {"Si": [2.51, 2.51, 2.54, 2.63, 2.64, 2.65, 2.68, 2.86]}, "next_atom_beyond_those_A": 3.15, "Voronoi_volume_A3": 15.1}, "nearest_atom_to_that_site_now_A": 1.64, "Mo_to_that_A": 3.23, "host_atoms_well_off_their_sites": 1, "over_the_lowest_form_eV": {"r²SCAN": 0.0}}, {"form": "B", "Mo": {"height_A": 3.56, "neighbours_A": {"Si": [2.49, 2.52, 2.52, 2.57, 2.71, 2.72, 2.72, 2.77, 2.79, 2.81]}, "next_atom_beyond_those_A": 3.14, "Voronoi_volume_A3": 13.9, "from_the_nearest_Ti_site_A": 0.07, "Bader_charge_e": 0.19}, "emptiest_Ti_site_before_it_was_emptied": {"height_A": 1.2, "neighbours_A": {"Si": [2.51, 2.51, 2.54, 2.63, 2.64, 2.65, 2.68, 2.86]}, "next_atom_beyond_those_A": 3.15, "Voronoi_volume_A3": 15.1}, "nearest_atom_to_that_site_now_A": 1.7, "Mo_to_that_A": 4.79, "host_atoms_well_off_their_sites": 1, "over_the_lowest_form_eV": {"r²SCAN": 0.08}}, {"form": "C", "Mo": {"height_A": 1.29, "neighbours_A": {"Si": [2.47, 2.48, 2.48, 2.54, 2.58, 2.6, 2.74, 2.85, 3.06]}, "next_atom_beyond_those_A": 3.1, "Voronoi_volume_A3": 14.3, "from_the_nearest_Ti_site_A": 0.12, "Bader_charge_e": 0.07}, "emptiest_Ti_site_before_it_was_emptied": {"height_A": 1.2, "neighbours_A": {"Si": [2.51, 2.51, 2.54, 2.63, 2.64, 2.65, 2.68, 2.86]}, "next_atom_beyond_those_A": 3.15, "Voronoi_volume_A3": 15.1}, "nearest_atom_to_that_site_now_A": 2.27, "Mo_to_that_A": 4.7, "over_the_lowest_form_eV": {"r²SCAN": 0.1}}, {"form": "D", "Mo": {"height_A": 1.31, "neighbours_A": {"Si": [2.48, 2.49, 2.5, 2.52, 2.6, 2.64, 2.74, 2.76, 2.88], "Ti": [3.1]}, "next_atom_beyond_those_A": 3.13, "Voronoi_volume_A3": 14.2, "from_the_nearest_Ti_site_A": 0.11, "Bader_charge_e": 0.1}, "emptiest_Ti_site_before_it_was_emptied": {"height_A": 0.5, "neighbours_A": {"Si": [2.56, 2.58, 2.63, 2.65, 2.66, 2.7, 2.73, 2.8, 2.91, 2.96]}, "next_atom_beyond_those_A": 3.24, "Voronoi_volume_A3": 15.3}, "nearest_atom_to_that_site_now_A": 2.37, "Mo_to_that_A": 4.54, "over_the_lowest_form_eV": {"r²SCAN": 0.86}}, {"form": "E", "Mo": {"height_A": 0.87, "neighbours_A": {"Si": [2.42, 2.43, 2.47, 2.58, 2.59, 2.69, 2.71, 2.78], "Ti": [2.86]}, "next_atom_beyond_those_A": 3.26, "Voronoi_volume_A3": 14.6, "from_the_nearest_Ti_site_A": 2.23, "Bader_charge_e": 0.1}, "emptiest_Ti_site_before_it_was_emptied": {"height_A": 0.5, "neighbours_A": {"Si": [2.56, 2.58, 2.63, 2.65, 2.66, 2.7, 2.73, 2.8, 2.91, 2.96]}, "next_atom_beyond_those_A": 3.24, "Voronoi_volume_A3": 15.3}, "nearest_atom_to_that_site_now_A": 2.09, "Mo_to_that_A": 2.64, "host_atoms_well_off_their_sites": 3, "over_the_lowest_form_eV": {"r²SCAN": 2.37}}], "main_hops": [{"hop": 1, "between_forms": ["E", "D"], "atoms_that_move_A": [["Mo", 2.23], ["Si", 1.3], ["Si", 0.96], ["Si", 0.95], ["Si", 0.91], ["Si", 0.91], ["Si", 0.81]], "Mo_at_the_top": {"height_A": 1.15, "neighbours_A": {"Si": [2.38, 2.5, 2.54, 2.55, 2.57, 2.65, 2.66], "Ti": [2.86]}, "next_atom_beyond_those_A": 3.17, "Voronoi_volume_A3": 15.7, "Bader_charge_e": 0.15}, "top_over_its_two_ends_eV": {"r²SCAN": [1.15, 2.65]}, "top_over_the_lowest_form_eV": {"r²SCAN": 3.52}}], "lowest_route_along_[1-10]": {"highest_hop": 1, "migration_barrier_eV": {"r²SCAN": 3.52, "PBEsol": 4.03, "RPBE": 3.47}}, "lowest_route_along_the_normal_to_[1-10]": {"highest_hop": 1, "migration_barrier_eV": {"r²SCAN": 3.52, "PBEsol": 4.03, "RPBE": 3.47}}}], "result": {"in the perfect crystal": {"migration_barrier_eV": {"r²SCAN": 5.11, "PBEsol": 5.18, "RPBE": 4.7}}, "along [1-10]": {"migration_barrier_eV": {"r²SCAN": 3.52, "PBEsol": 4.03, "RPBE": 3.47}}, "along the normal to [1-10]": {"migration_barrier_eV": {"r²SCAN": 3.52, "PBEsol": 4.03, "RPBE": 3.47}}, "segregation_energy_eV_negative_if_bound": {"r²SCAN": -1.47, "PBEsol": -1.51, "RPBE": -1.34}, "easiest_top_over_the_lowest_state_in_the_perfect_crystal_eV": {"r²SCAN": 2.04, "PBEsol": 2.52, "RPBE": 2.13}, "easiest_direction_less_the_perfect_crystal_eV": {"r²SCAN": -1.59, "PBEsol": -1.15, "RPBE": -1.23}, "agreement": "The methods agree on the sign. In r²SCAN, PBEsol and RPBE the migration barrier is lower along the boundary. They span 0.44 eV, or 28% of the largest.", "with_the_segregation_energy_counted": {"about": "That difference plus the segregation energy is the change in the activation energy of the flux that this defect carries, while it's dilute and in equilibrium with the perfect crystal. A strongly bound one soon fills its sites, and then gains less. Another defect may carry more.", "easiest_direction_less_the_perfect_crystal_eV": {"r²SCAN": -3.06, "PBEsol": -2.66, "RPBE": -2.58}, "agreement": "The methods agree on the sign. In r²SCAN, PBEsol and RPBE that flux has a lower activation energy along the boundary. They span 0.48 eV, or 16% of the largest."}, "log10_rates": {"about": "The common logarithm of (kT/h) exp(−E/kT), per second, with that migration barrier as E. The prefactor is assumed, and entropies and correlation are left out, so it may be off by a few powers of ten. It's for a defect that is already there.", "at_100_C": {"easiest direction": {"r²SCAN": -34.7, "PBEsol": -41.5, "RPBE": -34.0, "spread": 7.5}, "perfect crystal": {"r²SCAN": -56.1, "PBEsol": -57.1, "RPBE": -50.6, "spread": 6.5}}, "at_400_C": {"easiest direction": {"r²SCAN": -13.2, "PBEsol": -17.0, "RPBE": -12.8, "spread": 4.2}, "perfect crystal": {"r²SCAN": -25.1, "PBEsol": -25.6, "RPBE": -22.0, "spread": 3.6}}}}, "structures": {"of": "Mo in place of Ti, with one Ti vacancy, at the boundary, relaxed in r²SCAN", "cell_A": [[9.5151, 0.0, 0.0], [3.6002, 7.5218, 0.0], [0.0, 0.0, 28.5201]], "boundary_at_z_A": 14.26, "symbols": "Si Si Si Si Si Si Si Si Si Si Si Si Ti Ti Ti Ti Ti Ti Ti Ti Si Si Si Si Si Si Si Si Si Si Si Si Si Si Si Si Si Si Si Si Si Si Si Si Si Si Si Si Si Si Si Si Si Si Si Si Si Si Si Si Si Si Si Si Si Si Si Si Si Si Si Si Si Si Si Si Si Si Si Si Si Si Si Si Si Si Si Si Si Si Si Si Si Si Si Si Si Si Si Si Si Si Si Si Ti Ti Ti Ti Ti Ti Ti Ti Ti Ti Ti Ti Ti Ti Ti Ti Ti Ti Ti Ti Ti Ti Ti Ti Ti Ti Ti Ti Ti Ti Ti Ti Ti Ti Ti Ti Ti Ti Mo", "lowest_form_A": [[0.09, 6.03, 0.62], [2.33, 2.71, 0.8], [2.41, 7.12, 0.99], [1.09, 3.11, 26.73], [-0.12, 5.99, 26.88], [1.19, 0.91, 28.02], [4.85, 6.03, 0.62], [7.09, 2.71, 0.8], [7.17, 7.12, 0.99], [5.85, 3.11, 26.73], [4.64, 5.99, 26.88], [5.94, 0.91, 28.02], [-0.02, 3.61, 1.32], [1.09, 0.76, 1.96], [3.6, 1.86, 27.32], [2.4, 4.92, 28.02], [4.74, 3.61, 1.32], [5.85, 0.76, 1.96], [8.36, 1.86, 27.32], [7.16, 4.92, 28.02], [2.35, 4.87, 2.14], [3.52, 1.89, 2.77], [0.05, 5.92, 3.02], [1.17, 3.07, 3.52], [1.14, 0.72, 4.5], [1.18, 5.32, 5.15], [3.59, 1.81, 5.28], [3.61, 6.43, 5.86], [3.56, 4.12, 6.87], [-0.04, 1.2, 7.45], [1.25, 5.22, 7.65], [2.43, 2.31, 8.2], [2.37, 0.0, 9.22], [2.38, 4.64, 9.84], [0.1, 1.08, 9.98], [0.06, 5.74, 10.64], [0.07, 3.45, 11.54], [1.28, 0.49, 12.19], [2.6, 4.42, 12.48], [3.83, 1.53, 12.62], [2.56, 6.61, 13.76], [3.44, 1.55, 14.86], [1.06, 4.97, 14.84], [1.23, 0.29, 15.1], [1.19, 2.7, 16.32], [0.02, 5.65, 16.96], [3.52, 1.62, 17.24], [2.35, 4.48, 17.7], [2.42, 6.82, 18.72], [2.37, 2.22, 19.34], [-0.03, 5.73, 19.49], [-0.04, 1.11, 20.07], [0.02, 3.42, 21.07], [3.61, 6.33, 21.66], [2.34, 2.33, 21.85], [1.16, 5.22, 22.41], [1.25, 7.52, 23.42], [1.22, 2.9, 24.05], [3.55, 6.45, 24.18], [3.53, 1.81, 24.77], [3.61, 4.07, 25.82], [2.39, 7.06, 26.36], [7.11, 4.87, 2.14], [8.28, 1.9, 2.77], [4.8, 5.92, 3.02], [5.93, 3.07, 3.52], [5.9, 0.71, 4.51], [5.94, 5.32, 5.14], [8.35, 1.81, 5.28], [8.37, 6.43, 5.86], [8.32, 4.12, 6.87], [4.72, 1.2, 7.46], [6.01, 5.22, 7.64], [7.19, 2.31, 8.21], [7.07, -0.0, 9.22], [7.18, 4.6, 9.82], [4.82, 1.06, 9.98], [4.83, 5.74, 10.54], [4.75, 3.47, 11.59], [5.97, 0.21, 12.28], [7.18, 4.42, 12.43], [8.5, 1.57, 12.62], [8.17, 6.14, 13.87], [8.28, 1.49, 14.86], [6.0, 4.81, 15.08], [5.87, 0.42, 15.24], [5.94, 2.67, 16.36], [4.74, 5.64, 17.0], [8.26, 1.61, 17.24], [7.12, 4.5, 17.72], [7.17, 6.83, 18.71], [7.13, 2.22, 19.36], [4.73, 5.74, 19.49], [4.71, 1.11, 20.08], [4.78, 3.43, 21.08], [8.37, 6.33, 21.66], [7.1, 2.32, 21.86], [5.92, 5.22, 22.42], [6.0, 7.53, 23.42], [5.98, 2.9, 24.05], [8.31, 6.44, 24.19], [8.29, 1.8, 24.77], [8.36, 4.06, 25.82], [7.15, 7.06, 26.36], [2.39, 7.05, 3.68], [3.54, 4.16, 4.32], [1.2, 2.95, 6.07], [2.37, 0.05, 6.65], [3.6, 6.37, 8.41], [0.02, 3.46, 9.02], [2.41, 2.27, 10.73], [1.21, 2.64, 13.74], [3.51, 4.0, 15.45], [2.41, 6.78, 16.19], [1.16, 0.49, 17.88], [0.01, 3.38, 18.51], [2.38, 4.59, 20.27], [1.21, 7.48, 20.87], [-0.01, 1.17, 22.62], [3.57, 4.08, 23.24], [1.23, 5.26, 24.96], [1.18, 0.7, 25.58], [7.15, 7.05, 3.68], [8.3, 4.16, 4.32], [5.96, 2.95, 6.07], [7.13, 0.06, 6.66], [8.37, 6.36, 8.43], [4.78, 3.46, 9.02], [7.11, 2.24, 10.75], [7.18, 6.8, 11.42], [4.86, 5.68, 13.07], [6.02, 2.58, 13.72], [8.34, 3.92, 15.54], [7.16, 6.8, 16.15], [5.91, 0.49, 17.91], [4.77, 3.38, 18.54], [7.13, 4.59, 20.28], [5.97, 7.48, 20.87], [4.75, 1.16, 22.63], [8.33, 4.07, 23.24], [5.98, 5.26, 24.96], [5.94, 0.7, 25.58], [2.45, 6.86, 11.32]], "top_of_the_easiest_route_A": [[0.09, 6.03, 0.62], [2.33, 2.71, 0.8], [2.41, 7.12, 0.99], [1.09, 3.11, 26.73], [-0.12, 5.99, 26.88], [1.19, 0.91, 28.02], [4.85, 6.03, 0.62], [7.09, 2.71, 0.8], [7.17, 7.12, 0.99], [5.85, 3.11, 26.73], [4.64, 5.99, 26.88], [5.94, 0.91, 28.02], [-0.02, 3.61, 1.32], [1.09, 0.76, 1.96], [3.6, 1.86, 27.32], [2.4, 4.92, 28.02], [4.74, 3.61, 1.32], [5.85, 0.76, 1.96], [8.36, 1.86, 27.32], [7.16, 4.92, 28.02], [2.37, 4.87, 2.14], [3.54, 1.89, 2.76], [0.07, 5.93, 3.01], [1.2, 3.07, 3.5], [1.18, 0.72, 4.49], [1.22, 5.32, 5.12], [3.65, 1.81, 5.26], [3.67, 6.42, 5.87], [3.65, 4.11, 6.86], [0.06, 1.16, 7.36], [1.36, 5.22, 7.6], [2.49, 2.31, 8.19], [2.7, 0.0, 9.05], [2.48, 4.59, 9.77], [-0.16, 1.18, 9.75], [0.21, 5.65, 10.49], [0.14, 3.33, 11.6], [1.37, 0.06, 10.96], [2.21, 4.3, 12.32], [3.4, 2.37, 13.13], [2.82, 6.08, 13.89], [4.19, 1.29, 15.08], [1.1, 4.64, 15.08], [0.85, 0.25, 15.28], [1.08, 2.6, 16.28], [-0.12, 5.64, 17.01], [3.33, 1.66, 17.22], [2.22, 4.47, 17.73], [2.32, 6.8, 18.74], [2.28, 2.2, 19.39], [-0.1, 5.72, 19.5], [-0.14, 1.11, 20.08], [-0.04, 3.42, 21.08], [3.54, 6.32, 21.68], [2.28, 2.32, 21.88], [1.1, 5.22, 22.42], [1.2, 7.52, 23.43], [1.17, 2.9, 24.06], [3.52, 6.44, 24.2], [3.49, 1.81, 24.78], [3.59, 4.06, 25.83], [2.37, 7.05, 26.37], [7.13, 4.87, 2.13], [8.29, 1.89, 2.76], [4.83, 5.92, 3.02], [5.96, 3.07, 3.51], [5.94, 0.71, 4.5], [5.98, 5.31, 5.13], [8.4, 1.81, 5.26], [8.43, 6.42, 5.83], [8.38, 4.1, 6.85], [4.8, 1.19, 7.42], [6.11, 5.18, 7.62], [7.25, 2.31, 8.2], [7.17, -0.04, 9.18], [7.19, 4.6, 9.82], [4.94, 1.04, 9.96], [4.88, 5.29, 10.8], [4.97, 3.0, 11.52], [6.13, 0.48, 12.15], [7.59, 4.24, 12.56], [9.5, 1.18, 12.77], [7.55, 6.36, 13.9], [8.19, 1.55, 14.73], [5.76, 4.94, 14.96], [6.22, 0.17, 14.67], [5.86, 2.76, 16.43], [4.59, 5.62, 16.99], [8.14, 1.63, 17.18], [7.0, 4.51, 17.76], [7.08, 6.83, 18.78], [7.05, 2.21, 19.35], [4.64, 5.73, 19.52], [4.62, 1.11, 20.08], [4.71, 3.42, 21.1], [8.3, 6.32, 21.67], [7.04, 2.32, 21.86], [5.86, 5.22, 22.43], [5.96, 7.52, 23.44], [5.93, 2.9, 24.06], [8.28, 6.44, 24.19], [8.25, 1.8, 24.78], [8.35, 4.06, 25.82], [7.13, 7.05, 26.37], [2.43, 7.05, 3.68], [3.57, 4.16, 4.31], [1.27, 2.96, 6.05], [2.43, 0.05, 6.61], [3.76, 6.35, 8.47], [0.11, 3.49, 8.98], [2.5, 2.24, 10.73], [2.52, 6.78, 11.34], [0.2, 5.68, 13.0], [3.5, 3.8, 15.53], [2.2, 6.77, 16.22], [1.05, 0.47, 17.9], [-0.09, 3.35, 18.52], [2.3, 4.58, 20.29], [1.12, 7.48, 20.88], [-0.06, 1.16, 22.63], [3.52, 4.08, 23.26], [1.2, 5.25, 24.96], [1.15, 0.7, 25.58], [7.18, 7.05, 3.67], [8.33, 4.16, 4.3], [6.03, 2.94, 6.06], [7.18, 0.06, 6.63], [8.48, 6.34, 8.39], [4.86, 3.43, 9.03], [7.32, 2.22, 10.8], [7.38, 6.74, 11.34], [5.95, 2.69, 13.83], [8.14, 4.0, 15.49], [6.95, 6.75, 16.28], [5.8, 0.49, 17.89], [4.64, 3.38, 18.57], [7.06, 4.57, 20.3], [5.88, 7.48, 20.89], [4.7, 1.16, 22.64], [8.27, 4.07, 23.25], [5.96, 5.25, 24.96], [5.91, 0.7, 25.58], [1.54, -0.94, 13.11]]}, "notes_on_the_results": {"doubts": ["For Mo in place of Ti, with one Ti vacancy, at the boundary: its route along [1-10] passes a form with an atom on another element's site, and such routes weren't sought systematically.", "For Mo in place of Ti, with one Ti vacancy, at the boundary: its route along the normal to [1-10] passes a form with an atom on another element's site, and such routes weren't sought systematically.", "For Mo in place of Ti, with one Ti vacancy, at the boundary: its highest hop along [1-10] moves 7 atoms at once, by 8.1 Å in all, in a cell only 8.3 Å wide, so its barrier may depend on that width.", "For Mo in place of Ti, with one Ti vacancy, at the boundary: its highest hop along the normal to [1-10] moves 7 atoms at once, by 8.1 Å in all, in a cell only 8.3 Å wide, so its barrier may depend on that width.", "For Mo in place of Ti, with one Ti vacancy, in the perfect crystal: its route in any direction passes a form with an atom on another element's site, and such routes weren't sought systematically."]}, "run_times": ["search for forms and paths on the learned potential PET-MAD, 2 runs (95 to 143 atoms): 31 to 6,702 s each on 16 vCPUs (AMD EPYC, AMD EPYC 9755).", "force constants on the learned potential PET-MAD, from which DFT's optimiser starts, 22 runs (95 to 143 atoms): 38 to 406 s each on 8 vCPUs (AMD EPYC, AMD EPYC 9755, Intel Xeon).", "r²SCAN relaxations of forms, paths and saddles in the DFT code, 23 runs (95 to 143 atoms): 9 to 259 s each on one H100.", "search for forms and paths on the learned potential PET-MAD, 20 runs (95 to 143 atoms): 2 to 2,866 s each on 8 vCPUs (AMD EPYC, AMD EPYC 9755, Intel Xeon).", "r²SCAN single point, with a search for lower electronic states, in the DFT code, 7 runs (143 to 144 atoms): 34 to 43 s each on one H100.", "PBEsol stresses of the perfect crystal, for its lattice, in the DFT code (6 atoms): 76 s on 16 vCPUs (AMD EPYC).", "PBEsol single point, with a search for lower electronic states, in the DFT code, 3 runs (143 to 144 atoms): 20 to 33 s each on one H100.", "RPBE stresses of the perfect crystal, for its lattice, in the DFT code (6 atoms): 59 s on 16 vCPUs (AMD EPYC).", "RPBE single point, with a search for lower electronic states, in the DFT code, 3 runs (143 to 144 atoms): 17 to 24 s each on one H100.", "r²SCAN relaxations of forms, paths and saddles in the DFT code, 5 runs (95 atoms): 190 to 565 s each on 8 vCPUs (AMD EPYC 9755).", "r²SCAN single point, with a search for lower electronic states, in the DFT code, 6 runs (95 to 96 atoms): 502 to 1,135 s each on 8 vCPUs (AMD EPYC, AMD EPYC 9755).", "PBEsol single point, with a search for lower electronic states, in the DFT code, 3 runs (95 to 96 atoms): 115 to 277 s each on 8 vCPUs (AMD EPYC, AMD EPYC 9755).", "RPBE single point, with a search for lower electronic states, in the DFT code, 3 runs (95 to 96 atoms): 99 to 199 s each on 8 vCPUs (AMD EPYC, AMD EPYC 9755)."]}